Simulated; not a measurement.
{"formula": "CrGa3", "space_group": "P4_2/mnm", "property": "refractive index and optical absorption", "method": {"name": "r²SCAN by independent particles, moved to HSE06's gap, without excitons, local fields, phonons or spin–orbit coupling", "program": "dft", "known_error": "In our tests on 54 crystals with direct gaps over 1.2 eV, it missed the refractive index measured below the gap by 3% on average, while Abbe numbers were about a quarter too high, and absorption near the edge was often only half the measured."}, "notes": ["The onsets share the error of HSE06's gap. In our tests on eight compounds of Cr, Fe, Co or Ni without moments, HSE06's gap was always wider than the measured one, by 0.5 to 2.3 eV, about as much as it lay above plain r²SCAN's.", "Coordinates of k are in the reciprocal axes of the conventional cell.", "The remaining notes are on the crystal's structure and ground state.", "r²SCAN puts the magnetic metals Cr, Fe and Co too low in energy beside many of their compounds, so one that has been made can seem unstable, most of all where that element is among its competing phases.", "In an intermetallic compound, boride, carbide or silicide of a transition metal, the gap in r²SCAN can be too wide as well as too narrow."], "caution": "The crystal's structure or ground state is in some doubt; see the notes after the results.", "structure": {"cell": {"a": 6.148, "c": 7.066}, "sites": [["Cr", "4f", 0.1289, 0.1289, 0], ["Ga", "4c", 0, 0.5, 0], ["Ga", "8j", 0.3286, 0.3286, 0.2518]], "relaxed_in": "r²SCAN", "starting_structure": "a calculated one from the Open Quantum Materials Database"}, "values": {"refractive_index_at_long_wavelengths": 4.93, "electronic_permittivity": 24.3, "refractive_index_at_589_nm": 4.24, "refractive_index_at_589_nm_by_polarisation": {"across c": 4.54, "along c": 3.64}, "birefringence_at_long_wavelengths": 0.145, "birefringence_at_589_nm": 0.896, "abbe_number": null, "onset_of_direct_absorption_at_1_per_μm_eV": 1.06, "onset_above_band_gap_eV": 0.51, "onset_of_direct_absorption_at_10_per_μm_eV": 1.25, "direct_absorption_at_589_nm_per_μm": 50, "efficiency_of_an_ideal_solar_cell_0.5_μm_thick_by_direct_absorption_percent": 12.1}, "ground_state": {"method": "r²SCAN", "program": "dft", "energy_above_hull_meV_per_atom": 83, "magnetic_order": "none"}, "notes_on_the_results": {"notes": ["Every transition is moved up by 0.34 eV, which makes the least direct gap 0.85 eV, as in HSE06. The band gap in HSE06 is 0.55 eV, and without phonons nothing is absorbed between the two.", "The transition across r²SCAN's least direct gap, at a point near k = (0.21, 0.21, 0.5), is weak: its Kane energy 2|p|²/m is 0.05 eV, as a mean over polarisations (0.07 across c and 0.00 along c). The first transition at that point whose mean Kane energy is 1 eV or more lies 1.75 eV higher.", "Some polarisation reaches 1 per μm at 1.03 eV, and at 1.13 eV all of them do, a spread of 0.10 eV. By axis, it is first reached at 1.13 eV across c and 1.03 eV along c.", "Up to 8 eV, the mean ε₂, smoothed by 0.1 eV, has peaks of 29 at 1.5 eV and 30 at 4.5 eV.", "Light of 589 nm lies above the direct gap, so the index there is the real part of a complex one, which we haven't tested and which can change fast with the wavelength. The mean index doesn't rise from 656 nm to 486, where it is 4.46 and 3.79, so it has no Abbe number.", "Sunlight (AM1.5G) offers 65.0 mA/cm² above the band gap of 0.55 eV, of which a film 500 nm thick on a mirror, with no reflection at its front, absorbs 47.6 by direct transitions. With only the radiative loss of a perfect absorber with that gap, a film's efficiency would be 12.1%.", "The remaining notes are on the crystal's structure and ground state.", "Another structure of this formula, one built by analogy with a form of CrAl₃, in space group I4/mmm, lies 20 meV per atom below the crystal."]}, "run_times": {"this_property": ["HSE06 single point with band energies, 3 runs (16 atoms, 54 k-points): from 24 s (bands at 6 k-points) to 38 s (bands at 7 k-points) on 16 vCPUs (AMD EPYC), summing to 97 s.", "r²SCAN single point with independent-particle optics (16 atoms, 128 k-points, 181 bands, k·p interpolation between the k-points): 3.8 min on 4 vCPUs (Intel Xeon).", "r²SCAN single point with independent-particle optics (16 atoms, 128 k-points, 1 k-point for the optics, 42 empty bands): 66 s on 4 vCPUs (Intel Xeon).", "Together these used 45 vCPU-minutes."]}}